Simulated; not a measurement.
{"formula": "Sc3Ni2Al7", "space_group": "R-3m", "property": "electric field gradients and quadrupole couplings", "method": {"name": "r²SCAN", "program": "our DFT code", "known_error": "In our tests on 74 crystals, 83 quadrupole couplings of various elements lay typically 10% from the measured ones, and within 25% four times in five, though small ones can be far off."}, "notes": ["The gradients are for atoms at rest. Vzz is the tensor's principal value of largest size. A coupling is the size of eQVzz/h, for the isotope's tabulated quadrupole moment Q (Stone, IAEA, INDC(NDS)-0833, 2021). A site's number counts its element's sites in the structure's order.", "The gradient at Ni is less sure than the known error says. In our repeats of gradients over 0.3 × 10²¹ V/m² that passed our other checks, our DFT code's and VASP's sizes differed by over a quarter at 17 of 48 sites of Ni and 12 of 44 of Ir, against 4% of all others."], "caution": "Some of these results are doubtful; see the notes after them.", "structure": {"cell": {"a": 5.263, "c": 24.598}, "sites": [["Sc", "3a", 0, 0, 0], ["Sc", "6c", 0, 0, 0.1447], ["Ni", "6c", 0, 0, 0.3346], ["Al", "3b", 0, 0, 0.5], ["Al", "18h", 0.1644, 0.8356, 0.2565]], "relaxed_in": "r²SCAN", "starting_structure": "a calculated one from the Alexandria database"}, "values": {"sites": {"Sc1": {"Vzz_1e21_V_per_m2": 2.01, "asymmetry": 0.0, "isotope": "45Sc", "quadrupole_coupling_size_MHz": 10.7, "highest_NQR_line_MHz": 2.29}, "Sc2": {"Vzz_1e21_V_per_m2": null}, "Ni": {"Vzz_1e21_V_per_m2": 1.1, "asymmetry": 0.0, "isotope": "61Ni", "quadrupole_coupling_size_MHz": 4.3, "highest_NQR_line_MHz": 2.15}, "Al1": {"Vzz_1e21_V_per_m2": 0.7, "asymmetry": 0.0, "Vzz_axis": "along c", "isotope": "27Al", "quadrupole_coupling_size_MHz": 2.48, "highest_NQR_line_MHz": 0.744}, "Al2": {"Vzz_1e21_V_per_m2": -1.1, "asymmetry": 0.78, "Vzz_axis": "at 29° to its shortest bond (to Ni)", "isotope": "27Al", "quadrupole_coupling_size_MHz": 3.91, "highest_NQR_line_MHz": 1.07}}}, "ground_state": {"method": "r²SCAN", "program": "our DFT code", "energy_above_hull_meV_per_atom": 50, "magnetic_order": "none"}, "notes_on_the_results": {"notes": ["In 10²¹ V/m², Vzz comes out as +0.25 (asymmetry 0.00) at Sc2. That isn't given as a value, since it changes much with the k-points.", "By Löwdin's projections, Al1's p orbital along the axis of Vzz holds 0.68 electrons, and the two across it 0.87 each on average; Al2's p orbital along the axis of Vzz holds 0.94 electrons, and the two across it 0.80 each on average. These counts move charge from anions to cations, so they compare only between sites with like neighbours, and to about 0.03 electron. In our tests an imbalance of under 0.2 electron followed the gradient poorly.", "At Sc1 and Ni, a coarser mesh of k-points may change the gradient by up to a quarter, or by 0.04 × 10²¹ V/m² where it is small."]}, "run_times": {"this_property": ["Our DFT code, r²SCAN single point with electric field gradients (12 atoms, 1,323 k-points): 11 s on 16 vCPUs (AMD EPYC).", "Our DFT code, r²SCAN single point with electric field gradients (12 atoms, 500 k-points): 15 s on 4 vCPUs (AMD EPYC).", "Our DFT code, r²SCAN single point (12 atoms, 500 k-points): 24 s on 4 vCPUs (AMD EPYC).", "Together these used 5.5 vCPU-minutes."]}}